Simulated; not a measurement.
{"formula": "Y5Zr", "space_group": "Cm", "property": "Bader charges", "method": {"name": "r²SCAN, with Bader's analysis of an all-electron density by linearised augmented plane waves (LAPW), on the structure that was relaxed by PAW", "program": "The DFT code, after a first analysis in the DFT code", "known_error": "LAPW is used since a first analysis by PAW showed a very flat density between the atoms. There a small change of the density can create, remove or multiply the electrons outside the atoms, and the DFT code warns that even a small error or strain can change an atom's charge by over 1 e. We give no figure for LAPW's own error, and these values are for one functional, one volume and one k-mesh, and for its default basis. A larger basis can still change or remove a faint maximum."}, "notes": ["Sites are numbered by element in the order of the structure's list, and are given only where an element's atoms differ by 0.05 e or more.", "A Bader charge is not an oxidation state: in a salt it's usually smaller, and in an alloy it also counts how the atoms share the space.", "Our own script averages the atoms' charges, and gives any maximum of the density on a bond between two like atoms of a non-metal or metalloid to those atoms.", "Electrons between the atoms, as in an electride, count as an atom's unless the density has a maximum there.", "The remaining notes are on the crystal's structure and ground state.", "r²SCAN can give a metal moments that are too large, or that the real one lacks, and can choose the wrong order."], "values": {"mean_charges_e": {"Y": 0.46, "Zr": -2.16}, "charges_of_unlike_sites_e": {"Y1": 0.5, "Y2": 0.59, "Y3": 0.48, "Y4": 0.63, "Y5": 0.11}, "mean_basin_volumes_Å3": {"Y": 27.9, "Zr": 48.0}, "electrons_outside_the_atoms_per_formula_unit": 0.15}, "structure": {"cell": {"a": 12.944, "b": 3.584, "c": 8.402, "beta": 104.09}, "sites": [["Y", "2a", 0, 0, 0], ["Y", "2a", 0.0619, 0, 0.5771], ["Y", "2a", 0.3322, 0, 0.646], ["Y", "2a", 0.3759, 0, 0.2655], ["Y", "2a", 0.7193, 0, 0.9306], ["Zr", "2a", 0.6655, 0, 0.3158]], "relaxed_in": "r²SCAN", "starting_structure": "a calculated one from the Alexandria database"}, "ground_state": {"method": "r²SCAN", "program": "dft", "energy_above_hull_meV_per_atom": 69, "magnetic_order": "antiferromagnetic", "kind_of_order_is_decided_in_this_method": false}, "notes_on_the_results": {"notes": ["The density has maxima away from the nuclei, whose 0.15 electrons per formula unit belong to no atom.", "Those maxima are faint: on the way to a nearby nucleus the density falls by at most 0.098%. The charges of a formula unit's atoms add up to the electrons outside the atoms, and so depend on them too.", "No other run in this record confirms LAPW's figures.", "The LAPW run was spin-polarised, and its cell of 12 atoms ended with an absolute magnetisation of 6.28 μB, for the first analysis's 6.27."]}, "run_times": {"this_property": ["r²SCAN single point with Bader charges (12 atoms, 240 k-points, spin-polarised): 3.5 min on 16 vCPUs (AMD EPYC).", "r²SCAN all-electron LAPW single point with Bader charges (12 atoms, 240 k-points, spin-polarised): 2.7 min on 16 vCPUs (Intel Xeon).", "Together these used 98 vCPU-minutes."]}}